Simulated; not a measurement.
{"material": "AlN with Zn on 8.33% of the cation sites and Si on 8.33% of the cation sites, as a (0001) film at +3% biaxial strain", "series": ["AlN with 4 X on cation sites and 4 Si on cation sites, in a cell of 48 formula units, as a film at +3% strain: the element X changes", "AlN with 4 Zn on cation sites and 4 X on cation sites, in a cell of 48 formula units, as a film at +3% strain: the element X changes", "AlN with 4 Zn on cation sites and 4 Si on cation sites, in a cell of 48 formula units, as a film: the strain changes", "AlN with n Zn on cation sites and n Si on cation sites, in a cell of 48 formula units, as a film at +3% strain: the number n changes"], "method": "Plane-wave PAW DFT in our DFT code, with static nuclei, in a neutral periodic cell of 48 formula units, Al40Zn4Si4N48. Structures were searched with the learned potential PET-MAD, which also proposed the steps, and relaxed on r²SCAN+rVV10's forces at the k-point (¼, ¼, ¼). Values in r²SCAN, PBEsol and LDA are each relaxed again in that functional, on its own lattice, and HSE06's are single points on the r²SCAN+rVV10 structures. Energies, gaps and charges are taken on four k-points that include Γ, after a search for lower electronic states, which also tries spin in the main method, and in the others if the gap is narrow. A gap is between the last filled and the first empty level there, a defect's included. The smooth cutoff is centred at 570 eV, or 510 eV in HSE06. The film is a bulk cell with no surfaces, whose plane is held at this strain from the same composition's stress-free wurtzite phase (positive is tensile). Its height is free. The cations are in one fixed quasi-random arrangement. Coordinations are Hoppe's effective ones, with their weighted bond lengths. The dopants' and vacancies' sites aren't searched again in the reversed state, so it can differ in energy. Uniform reversal is a climbing elastic band on which the columns of atoms along c are held in step. The atoms are otherwise free. A barrier is its top over the starting state. That top wasn't tested for a second unstable direction, so a lower way may lie beside it. The polarisation is half the charge that a reversal moves along c, by Berry phases. Those phases, and the images' and the reversed state's energies, are at (¼, ¼, ¼). The steepest slope is the field along c at which the band's own path would run downhill throughout. Nothing is relaxed in a field, so it only estimates the intrinsic coercive field. Real films switch by nuclei and moving walls, at lower fields. The free path holds no atoms, and its barrier depends on the cell's size. It was searched with PET-MAD, on which its way between the saddles rests. The other methods have only the saddle that is highest in the main one.", "known_errors": ["The checks against measurements give mean differences, for r²SCAN+rVV10 unless another method is named. Our marks were set beforehand. A value's is in brackets, and changes between compositions or stresses have to be within 50% of their size, with 80% going the right way.", "The polarisation, against the remanent one of AlScN, AlBN, AlYN, AlGdN, GaScN and ZnMgO films: 7% off on 15 values (mark 10%); the changes are 37% off; 6 of 6 go the right way. This met our marks.", "The steepest slope of a uniform reversal's energy against its polarisation, in stress-free cells, against alloy films' coercive fields: 4.0 times as large on 9 values (mark 50%). This missed our marks. In clamped AlScN it's 6 times. Films switch by nuclei and moving walls.", "That slope's relative changes, against those of coercive fields: the changes are 39% off; 12 of 14 go the right way. This met our marks.", "Barriers have no measured values. Other dopants weren't checked, nor the effects of vacancies.", "VASP's r²SCAN+rVV10 differs by 1% on 6 barriers (of 228 meV per formula unit on average).", "In undoped crystals, on 24 barriers (of 409 meV per formula unit on average), the differences from the RPA are 3% for r²SCAN+rVV10, 4% for r²SCAN, 8% for PBEsol, 4% for LDA and 2% for HSE06.", "The free path is searched twice, the second time harder, and the lower sound one is kept. ", "Our DFT code warns that the Berry phases' mesh is coarse, but 2×2×4 k-points changed 7 polarisations by 0.2% at most.", "Another quasi-random arrangement of the dopants changed 12 uniform barriers by 4% on average, and 19 meV per formula unit at most."], "starting_state": {"r²SCAN+rVV10": {"a_A": 3.194, "c_A": 4.897, "c_over_a": 1.533, "mean_u": 0.389, "least_and_most_buckling_of_a_column_A": [0.45, 0.62], "volume_per_cation_site_A3": 21.63, "by_element": {"Al": {"coordination": 3.9, "bond_A": 1.911, "bader_charge_e": 2.5}, "Zn": {"coordination": 4.0, "bond_A": 2.046, "bader_charge_e": 1.1}, "Si": {"coordination": 3.9, "bond_A": 1.799, "bader_charge_e": 3.12}, "N": {"coordination": 3.8, "bond_A": 1.905, "bader_charge_e": -2.43}}, "mean_stress_in_the_plane_GPa": 12.5}, "gap_eV": {"r²SCAN+rVV10": 3.4, "HSE06": 4.21}}, "uniform_reversal": {"by the layered hexagonal structure": {"motion": "Each buckled layer flattens, and buckles the other way.", "barrier_meV_per_formula_unit": {"r²SCAN+rVV10": 249.1, "r²SCAN": 257.2, "PBEsol": 215.8, "LDA": 216.3, "HSE06": 249.5}, "polarisation_uC_per_cm2": {"r²SCAN+rVV10": 122.9, "r²SCAN": 122.9, "PBEsol": 121.2, "LDA": 123.0}, "steepest_slope_as_a_field_there_and_back_MV_per_cm": {"r²SCAN+rVV10": [26.5, 27.0], "r²SCAN": [27.1, 27.7], "PBEsol": [22.9, 23.4], "LDA": [23.4, 23.9]}, "reversed_state's_energy_meV_per_formula_unit": {"r²SCAN+rVV10": 0.9, "r²SCAN": 0.9, "PBEsol": 0.8, "LDA": 0.8}, "r²SCAN+rVV10": {"anions'_mean_travel_against_the_cations_A": 1.087, "effective_charge_of_an_anion_over_that_travel_e": -3.05, "images": {"charge_switched_uC_per_cm2": [0.0, 8.4, 19.8, 35.9, 57.1, 86.8, 123.4, 160.1, 189.4, 210.5, 226.3, 237.5, 245.8], "energy_meV_per_formula_unit": [0.0, 15.0, 53.3, 109.4, 170.6, 226.3, 249.4, 226.4, 172.0, 111.1, 54.7, 16.1, 0.9], "largest_force_left_eV_per_A": 0.03}}, "top": {"r²SCAN+rVV10": {"a_A": 3.194, "c_A": 4.296, "c_over_a": 1.345, "mean_u": 0.5004, "least_and_most_buckling_of_a_column_A": [-0.01, 0.0], "volume_per_cation_site_A3": 18.97, "by_element": {"Al": {"coordination": 4.1, "bond_A": 1.89, "bader_charge_e": 2.53}, "Zn": {"coordination": 3.9, "bond_A": 1.975, "bader_charge_e": 1.14}, "Si": {"coordination": 4.1, "bond_A": 1.799, "bader_charge_e": 3.17}, "N": {"coordination": 4.0, "bond_A": 1.884, "bader_charge_e": -2.47}}, "mean_stress_in_the_plane_GPa": -13.7}, "gap_eV": {"r²SCAN+rVV10": 3.68, "HSE06": 4.42}}}}, "lowest_free_path_found": {"search": "PET-MAD relaxed 10 paths, towards 1 reversed state. The one that was kept, by its r²SCAN+rVV10 top, began as the route by the layered hexagonal structure, taken by single columns. It has 19 high summits in PET-MAD, of which r²SCAN+rVV10 refined 1.", "barrier_meV_per_formula_unit": {"r²SCAN+rVV10": 78.2, "r²SCAN": 75.7, "PBEsol": 73.9, "LDA": 76.6, "HSE06": 75.3}, "r²SCAN+rVV10": {"barrier_eV_per_cell": 3.75, "barrier_over_the_lowest_uniform_one": 0.31, "columns_at_the_top": {"under a fifth of the way": 18, "on their way": 1, "over four fifths of the way": 5}}, "top": {"r²SCAN+rVV10": {"a_A": 3.194, "c_A": 4.938, "c_over_a": 1.546, "mean_u": 0.4356, "least_and_most_buckling_of_a_column_A": [-0.55, 0.63], "volume_per_cation_site_A3": 21.81, "by_element": {"Al": {"coordination": 3.9, "bond_A": 1.906, "bader_charge_e": 2.5}, "Zn": {"coordination": 3.9, "bond_A": 2.036, "bader_charge_e": 1.11}, "Si": {"coordination": 4.0, "bond_A": 1.804, "bader_charge_e": 3.12}, "N": {"coordination": 3.8, "bond_A": 1.901, "bader_charge_e": -2.43}}, "mean_stress_in_the_plane_GPa": 10.9}, "gap_eV": {"r²SCAN+rVV10": 3.28, "HSE06": 4.08}}}, "changes": {"from": "AlN with Zn on 8.33% of the cation sites and Si on 8.33% of the cation sites, as a (0001) film at 0% biaxial strain", "the barrier to uniform reversal by the layered hexagonal structure, in meV per formula unit": {"r²SCAN+rVV10": -206.9, "r²SCAN": -202.9, "PBEsol": -199.7, "LDA": -208.5, "HSE06": -204.9, "methods_agree_on_the_sign": "yes"}, "the barrier on the lowest free path found, in meV per formula unit": {"r²SCAN+rVV10": -12.5, "r²SCAN": -11.3, "PBEsol": -13.5, "LDA": -14.6, "HSE06": -12.0, "methods_agree_on_the_sign": "yes"}, "the polarisation that reverses by the layered hexagonal structure, in μC/cm²": {"r²SCAN+rVV10": -13.6, "r²SCAN": -13.3, "PBEsol": -14.3, "LDA": -14.7, "methods_agree_on_the_sign": "yes"}}, "r²SCAN+rVV10_structure_at_the_top_by_the_layered_hexagonal_structure": {"cell_A": [[9.581, 0.0, 0.0], [0.0, 11.063, 0.0], [0.0, 0.0, 8.593]], "fractional_positions": {"Al": "0.0018 0.9998 0.9753; 0.1679 0.2487 0.9741; 0.9996 0.1685 0.2222; 0.1677 0.4177 0.2166; 0.9986 0.9999 0.4691; 0.1668 0.2518 0.4692; 0.9999 0.1665 0.7217; 0.1643 0.4136 0.7254; 0.0005 0.5004 0.9688; 0.1670 0.7516 0.9661; 0.0002 0.6656 0.2230; 0.1691 0.9165 0.2276; 0.0009 0.5003 0.4745; 0.1671 0.7479 0.4794; 0.9987 0.6667 0.7216; 0.1661 0.9197 0.7172; 0.3329 0.9993 0.9746; 0.4975 0.2515 0.9695; 0.3346 0.1658 0.2276; 0.4973 0.4189 0.2192; 0.4996 0.2524 0.4751; 0.3322 0.1638 0.7167; 0.3346 0.5009 0.9525; 0.5003 0.7478 0.9628; 0.5006 0.9153 0.2226; 0.5001 0.7464 0.4824; 0.5011 0.9192 0.7222; 0.8338 0.2513 0.9694; 0.6640 0.1684 0.2177; 0.6666 0.0003 0.4704; 0.8318 0.2495 0.4746; 0.6666 0.1646 0.7269; 0.8356 0.4157 0.7212; 0.6660 0.4990 0.9608; 0.8340 0.7493 0.9708; 0.8304 0.9182 0.2176; 0.6647 0.4994 0.4835; 0.8336 0.7519 0.4738; 0.6706 0.6680 0.7212; 0.8332 0.9187 0.7267", "Zn": "0.3351 0.9993 0.4714; 0.5025 0.4127 0.7265; 0.3325 0.6721 0.7284; 0.6647 0.0003 0.9728", "Si": "0.3339 0.6622 0.2186; 0.3332 0.5008 0.4864; 0.8336 0.4182 0.2228; 0.6674 0.6633 0.2239", "N": "0.9992 0.0009 0.2229; 0.1661 0.2529 0.2226; 0.9990 0.1691 0.4686; 0.1735 0.4229 0.4697; 0.9993 0.0025 0.7219; 0.1645 0.2499 0.7213; 0.9992 0.1681 0.9758; 0.1675 0.4183 0.9714; 0.9924 0.4950 0.2233; 0.1753 0.7434 0.2244; 0.9989 0.6650 0.4669; 0.1587 0.9111 0.4692; 0.9995 0.4995 0.7207; 0.1579 0.7535 0.7221; 0.0007 0.6651 0.9782; 0.1645 0.9150 0.9763; 0.3339 0.9997 0.2100; 0.4991 0.2532 0.2243; 0.3322 0.1753 0.4713; 0.4917 0.4254 0.4573; 0.3329 0.9986 0.7369; 0.4999 0.2418 0.7211; 0.3324 0.1688 0.9738; 0.4991 0.4210 0.9874; 0.3294 0.5060 0.2290; 0.5023 0.7346 0.2243; 0.3337 0.6576 0.4531; 0.5062 0.9075 0.4665; 0.3263 0.4984 0.7102; 0.5097 0.7510 0.7222; 0.3332 0.6645 0.9937; 0.4940 0.9085 0.9786; 0.6668 0.0021 0.2356; 0.8330 0.2619 0.2223; 0.6670 0.1709 0.4694; 0.8331 0.4174 0.4641; 0.6680 0.0003 0.7074; 0.8342 0.2519 0.7223; 0.6673 0.1767 0.9751; 0.8340 0.4188 0.9805; 0.6772 0.5030 0.2243; 0.8241 0.7444 0.2227; 0.6683 0.6642 0.4613; 0.8351 0.9151 0.4701; 0.6765 0.5042 0.7211; 0.8339 0.7496 0.7224; 0.6675 0.6642 0.9844; 0.8413 0.9117 0.9744"}}, "run_times": ["one route's r²SCAN+rVV10 relaxations and elastic bands in our DFT code, with starts and steps from PET-MAD (96 atoms): 460 s on 8 vCPUs (Intel Xeon).", "a search for paths with PET-MAD, and its r²SCAN+rVV10 saddles in our DFT code, 2 runs (96 atoms): 3,211 to 7,085 s each on 16 vCPUs (Intel Xeon).", "r²SCAN+rVV10 single points in our DFT code, with a search for lower electronic states and Bader charges (96 atoms): 426 s on 8 vCPUs (Intel Xeon).", "the phases, bands and saddle relaxed again in r²SCAN, in our DFT code, with steps from PET-MAD (96 atoms): 215 s on 8 vCPUs (AMD EPYC).", "r²SCAN single points in our DFT code, with a search for lower electronic states (96 atoms): 115 s on 8 vCPUs (Intel Xeon).", "the phases, bands and saddle relaxed again in PBEsol, in our DFT code, with steps from PET-MAD (96 atoms): 314 s on 8 vCPUs (Intel Xeon).", "PBEsol single points in our DFT code, with a search for lower electronic states (96 atoms): 81 s on 8 vCPUs (Intel Xeon).", "the phases, bands and saddle relaxed again in LDA, in our DFT code, with steps from PET-MAD (96 atoms): 225 s on 8 vCPUs (Intel Xeon).", "LDA single points in our DFT code, with a search for lower electronic states (96 atoms): 54 s on 8 vCPUs (Intel Xeon).", "HSE06 single points in our DFT code, with a search for lower electronic states (96 atoms): 22 s on one H100.", "r²SCAN+rVV10 single points in our DFT code, with a search for lower electronic states and Berry phases (96 atoms): 250 s on 8 vCPUs (Intel Xeon).", "r²SCAN single points in our DFT code, with a search for lower electronic states and Berry phases (96 atoms): 118 s on 8 vCPUs (Intel Xeon).", "PBEsol single points in our DFT code, with a search for lower electronic states and Berry phases (96 atoms): 101 s on 8 vCPUs (Intel Xeon).", "LDA single points in our DFT code, with a search for lower electronic states and Berry phases (96 atoms): 80 s on 8 vCPUs (Intel Xeon)."]}